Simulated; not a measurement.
{"formula": "Na2VBr2Cl2", "space_group": "Cmmm", "property": "effective masses", "method": {"name": "r²SCAN+U+rVV10 without spin–orbit coupling or phonons, as the bare bands' conductivity masses, averaged over each edge's carriers at 300 K", "program": "The DFT code and BoltzTraP2 26.3.1"}, "notes": ["A carrier's mass is the harmonic mean over directions.", "The distance to the next band is the least at one k-point, among the states within 0.1 eV of the edge.", "The masses are averaged over magnetic domains.", "The moments are held in their order, which a real crystal may have lost at 300 K. Another order, even of nearly the same energy, can halve or double a heavy mass.", "These masses can depend strongly on the U, and with the same U two codes differed by a quarter in one of our tests. Real carriers in such a crystal may hop as small polarons, which are left out.", "The remaining notes are on the crystal's structure and ground state.", "In our tests on five chlorides and bromides, the gap in r²SCAN with a U was up to 1.5 eV too narrow.", "r²SCAN+U+rVV10 can choose the wrong magnetic order, or give one to a crystal that really has none."], "caution": "Some of these results are doubtful; see the notes after them.", "values": {"electron_mass_mₑ": 3.8, "electron_masses_by_direction_mₑ": {"along c": 1.4, "along b": 27, "along a": 46}, "electron_density_of_states_mass_mₑ": 9.4, "effective_density_of_conduction_states_at_300_K_per_cm3": 7.3e+20, "distance_to_the_next_conduction_band_of_its_spin_eV": 0.13, "hole_mass_mₑ": 19, "hole_masses_by_direction_mₑ": {"along c": 11, "along b": 24, "along a": 40}, "hole_density_of_states_mass_mₑ": 25, "effective_density_of_valence_states_at_300_K_per_cm3": 3.1e+21, "distance_to_the_next_valence_band_of_its_spin_eV": 0.0}, "structure": {"cell": {"a": 7.769, "b": 11.59, "c": 3.83}, "sites": [["Na", "4e", 0.25, 0.25, 0], ["V", "2c", 0.5, 0, 0.5], ["Br", "4g", 0.2599, 0, 0], ["Cl", "4j", 0, 0.2824, 0.5]], "relaxed_in": "r²SCAN+U+rVV10 (U = 1 eV on V)", "starting_structure": "a calculated one, made by putting other elements into a structure from the Materials Project or the Crystallography Open Database and relaxing it with the learned potential PET-OMat"}, "ground_state": {"method": "r²SCAN+U+rVV10", "program": "dft", "energy_above_hull_meV_per_atom": 13, "magnetic_order": "antiferromagnetic"}, "notes_on_the_results": {"notes": ["The magnetic cell is twice as large as the crystal's primitive cell. That folds the bands, so the next band can be the same one, brought from another wavevector.", "A check of the slopes at some points suggests that the interpolation makes the holes about 8% too heavy.", "The remaining notes are on the crystal's structure and ground state.", "The crystal's relaxation began in space group C2/m with 7 atoms in the primitive cell, and ended within 0.03 Å of the higher symmetry of space group Cmmm."], "on_the_method": {"known_error": "We have no test on magnets or on bands as narrow as its electrons' and holes', whose masses depend strongly on the functional and the U, and whose real carriers often hop as small polarons."}}, "run_times": {"this_property": ["r²SCAN+U+rVV10 single point with band energies, 6 runs (14 atoms, 128 k-points, spin-polarised): from 9 s (bands at 1 k-point) to 89 s (bands at 320 k-points) on 16 vCPUs (Intel Xeon), summing to 5.3 min.", "BoltzTraP2, band interpolation and Boltzmann transport (14 atoms, 10 bands, 552 irreducible k-points): 6 s on 4 vCPUs (AMD EPYC).", "Together these used 85 vCPU-minutes."]}}